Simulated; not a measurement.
{"formula": "C5H5CuIN3O2", "space_group": "P2_1/c", "property": "Bader charges", "method": {"name": "r²SCAN+rVV10, with Bader's analysis of the density", "program": "our DFT code", "known_error": "In our tests on over 100 crystals, our DFT code's and VASP's mean charges of an element differed by 0.01 e in the median, and by about 0.3 e at most, in perchlorates, where our DFT code's match a calculation with all the electrons."}, "notes": ["Sites are numbered by element in the order of the structure's list, and are given only where an element's atoms differ by 0.05 e or more.", "A Bader charge is not an oxidation state: in a salt it's usually smaller, and in an alloy it also counts how the atoms share the space.", "Our own script averages the atoms' charges, and gives any maximum of the density on a bond between two like atoms of a non-metal or metalloid to those atoms.", "The values leave out spin–orbit coupling.", "The remaining notes are on the crystal's structure and ground state.", "r²SCAN+rVV10 puts Cu's and Ag's filled d levels too high, so such a compound's gap is typically 0.6 to 1.1 eV too narrow, and can close."], "caution": "The crystal's structure or ground state is in some doubt; see the notes after the results.", "values": {"mean_charges_e": {"Cu": 0.44, "C": 0.41, "O": -0.53, "N": -0.77, "H": 0.27, "I": -0.43}, "charges_of_unlike_sites_e": {"C1": 0.02, "C2": 0.6, "C3": 0.01, "C4": 1.1, "C5": 0.3, "N1": -1.3, "N2": -1.3, "N3": 0.29, "H1": 0.13, "H2": 0.1, "H3": 0.15, "H4": 0.5, "H5": 0.46}, "mean_basin_volumes_Å3": {"Cu": 13.9, "C": 9.3, "O": 17.9, "N": 12.5, "H": 4.9, "I": 40.8}}, "structure": {"cell": {"a": 3.956, "b": 7.539, "c": 27.146, "beta": 87.62}, "sites": [["Cu", "4e", 0.2417, 0.0753, 0.4731], ["C", "4e", 0.0485, 0.2437, 0.8247], ["C", "4e", 0.0358, 0.0425, 0.6189], ["C", "4e", 0.1182, 0.6162, 0.1949], ["C", "4e", 0.1681, 0.2561, 0.8731], ["C", "4e", 0.1606, 0.0366, 0.6658], ["O", "4e", 0.3434, 0.1756, 0.1586], ["O", "4e", 0.478, 0.1735, 0.7232], ["N", "4e", 0.1261, 0.0935, 0.4007], ["N", "4e", 0.3249, 0.12, 0.8932], ["N", "4e", 0.3372, 0.1865, 0.6836], ["H", "4e", 0.0694, 0.1602, 0.5963], ["H", "4e", 0.0904, 0.1222, 0.8041], ["H", "4e", 0.2185, 0.6225, 0.2313], ["H", "4e", 0.3762, 0.0084, 0.8736], ["H", "4e", 0.4106, 0.1307, 0.9278], ["I", "4e", 0.2843, 0.7352, 0.489]], "relaxed_in": "r²SCAN+rVV10", "starting_structure": "a measured one from the Crystallography Open Database"}, "ground_state": {"method": "r²SCAN+rVV10", "program": "our DFT code", "energy_above_hull_meV_per_atom": 340, "magnetic_order": "none"}, "notes_on_the_results": {"notes": ["The remaining notes are on the crystal's structure and ground state.", "Its volume ends 7% smaller than in the measured structure from which it began. The calculation leaves out thermal and zero-point expansion.", "The ground state's band edges weren't searched for again with spin–orbit coupling, so its gap with that may be too wide."]}, "run_times": {"this_property": ["Our DFT code, r²SCAN+rVV10 single point with Bader charges (68 atoms, 56 k-points): 66 s on 16 vCPUs (AMD EPYC)."]}}